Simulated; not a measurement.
{"formula": "Cd4As2I3", "space_group": "Pa-3", "property": "relaxed structure and ground state", "method": {"name": "B3LYP", "program": "dft", "in_general": "The crystal is relaxed with density functional theory in a plane-wave PAW code, using B3LYP, a hybrid functional that was fitted to molecules, with a fifth of exact exchange, with spin. DFT starts from a learned potential's guess (PET-MAD or PET-OMat) where that lies near the starting structure, and from the starting structure too where the guess goes far. A few collinear magnetic orders are tried wherever a moment survives, and the relaxation keeps the starting symmetry unless such an order lowers it. All this is at 0 K, for perfectly ordered crystals, without zero-point energy, spin–orbit coupling, a Hubbard U or long-range dispersion forces. Here r²SCAN relaxes each crystal first and searches its magnetic orders. B3LYP then relaxes it again on a coarser k-mesh, and its energy is corrected to the usual mesh by the change that r²SCAN shows between the two. In HSE06, where we tested it, that leaves an error of about 2 meV per atom in an insulator, and up to 20 in a metal. Where both functionals give a crystal no moments and a gap of over 0.15 eV, and r²SCAN shows that the coarser mesh displaces its structure, that is corrected in the same way.", "caveats": ["Spin–orbit coupling, which is left out, may narrow this gap. In our tests on 207 iodides, pooled over methods from PBE and r²SCAN to hybrids and G₀W₀, it took 0.2 eV off the gap in the median, and up to 0.5."]}, "values": {"volume_Å3_per_atom": 34.09, "density_g_per_cm3": 5.31, "formation_energy_eV_per_atom": -0.489, "band_gap_eV": 2.05, "least_direct_gap_eV": 2.05, "magnetic_order": "none"}, "structure": {"cell": {"a": 13.489}, "sites": [["Cd", "8c", 0.224, 0.224, 0.224], ["Cd", "24d", 0.0007, 0.2437, 0.5402], ["As", "8c", 0.1123, 0.1123, 0.1123], ["As", "8c", 0.4469, 0.4469, 0.4469], ["I", "24d", 0.0645, 0.7328, 0.6811]], "relaxed_in": "B3LYP", "starting_structure": "a measured one from the Crystallography Open Database", "before_relaxation": {"space_group": "Pa-3", "cell": {"a": 12.993}, "sites": [["Cd", "8c", 0.2176, 0.2176, 0.2176], ["Cd", "24d", 0.0048, 0.2417, 0.5341], ["As", "8c", 0.1033, 0.1033, 0.1033], ["As", "8c", 0.4467, 0.4467, 0.4467], ["I", "24d", 0.0631, 0.7433, 0.6862]]}}, "measured": ["Measured at an unlisted temperature: a = 12.993 Å (Gallay et al., Acta Crystallographica B, 1975; COD 1001624). The relaxed volume is 11.9% larger. In the measured cell, the relaxed fractional coordinates put every atom within 0.21 Å of its measured place."], "notes_on_the_results": {"notes": ["Relaxed Cd₄As₂I₃: space group Pa-3, 72 atoms in the primitive cell, 34.09 Å³ per atom, 5.31 g/cm³", "Neighbours: Cd1 has 1 As at 2.61 Å and 3 I at 2.97 Å [CdAsI₃, with angles of 92 and 124°]. Cd2 has 2 As at 2.64 and 2.68 Å (147° apart) and 2 I at 3.13 and 3.33 Å [CdAs₂I₂, with angles of 78 to 147°; 2 more I at 3.86 to 3.95 Å]. As1 has 4 Cd (1 at 2.61 and 3 at 2.64 Å). As2 has 1 As at 2.48 Å and 3 Cd at 2.68 Å. I has 3 Cd (1 at 2.97, 1 at 3.13 and 1 at 3.33 Å). The shortest Cd–Cd distance is 3.92 Å.", "Formation energy: −0.489 eV per atom, from hcp Cd (space group P6_3/mmc), grey As (space group R-3m) and solid I₂ (space group Cmce).", "Magnetism: no moments.", "r²SCAN had relaxed the crystal to 31.51 Å³ per atom.", "Band gap (B3LYP): 2.05 eV, direct, at Γ. Spin–orbit coupling, which is left out, may narrow this gap. In our tests on 207 iodides, pooled over methods from PBE and r²SCAN to hybrids and G₀W₀, it took 0.2 eV off the gap in the median, and up to 0.5. On this structure r²SCAN's gap is 1.46 eV, and direct."]}, "run_times": {"this_calculation": ["The learned potential PET-MAD, first guess at the structure, which DFT may not use (72 atoms): 12 s on 4 vCPUs (Intel Xeon).", "r²SCAN single point, 4 runs (72 atoms): from 32 s to 34 s (both of those: 3×3×3 k-mesh) on 16 vCPUs (AMD EPYC), summing to 2.2 min.", "r²SCAN single point, 2 runs (72 atoms, 1 k-point): 31 to 34 s each on 4 vCPUs (AMD EPYC).", "r²SCAN relaxation, 3 runs (72 atoms): from 21 s (1 k-point, 6 steps) to 76 s (3×3×3 k-mesh, 6 steps) on 16 vCPUs (AMD EPYC), summing to 2.3 min.", "B3LYP relaxation (72 atoms, 1 k-point, 6 steps): 4.5 min on 32 vCPUs (Intel Xeon).", "B3LYP single point, 2 runs (72 atoms): 33 s (1 k-point) and 92 s (4 k-points) on 32 vCPUs (AMD EPYC).", "r²SCAN single point with band energies, 2 runs (72 atoms, 4 k-points): 37 s (bands at 3 k-points) and 76 s (bands at 24 k-points) on 16 vCPUs (AMD EPYC).", "Together these used 5.3 vCPU-hours."]}}